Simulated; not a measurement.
{"title": "HF breaking the Si–O back bond of (*O)₂(*S)SiF, with H₂O as the proton's relay, on α-cristobalite SiO₂(101) with 4.9 single silanols per nm²", "sort": "cleavage of a back bond", "process": "chemical etching, by neutral molecules or atoms in a vacuum, with no ions, light or solvent", "equation": "(*O)₂(*S)SiF + HF(g) + H₂O(g) → (*O)(*S)SiF₂ + *OH + H₂O(g)", "notation": "A star marks an atom that is bound to the rest of the solid, a dot a dangling bond, and (g) one molecule or atom in the gas.", "surface": "α-cristobalite SiO₂(101) with 4.9 single silanols per nm². S took the place of one of the O atoms that bind the reacting atom to the solid. On the reacting Si atom, F took the place of OH.", "molecules": ["HF, hydrogen fluoride", "H₂O, water"], "series": [{"series": "A molecule breaks one of a surface atom's bonds (the etchant: HF; the surface: α-cristobalite SiO₂(101) with 4.9 single silanols per nm²; the site: 1; the bond: to *O (a back bond); the atom's end groups: F; the atom's bonds to the solid: 3; the atom's replaced neighbours: 1 S)", "what_changes": "the proton's relay", "here": "H₂O"}, {"series": "A molecule breaks one of a surface atom's bonds (the etchant: HF; the proton's relay: H₂O; the surface: α-cristobalite SiO₂(101) with 4.9 single silanols per nm²; the site: 1; the atom's end groups: F; the atom's bonds to the solid: 3; the atom's replaced neighbours: 1 S; the kind of bond: one to the solid)", "what_changes": "the bond", "here": "to *O (a back bond)"}, {"series": "A molecule breaks one of a surface atom's bonds (the etchant: HF; the proton's relay: H₂O; the surface: α-cristobalite SiO₂(101) with 4.9 single silanols per nm²; the site: 1; the atom's end groups: F; the atom's bonds to the solid: 3; the kind of bond: one to the solid)", "what_changes": "the atom's replaced neighbours, and where an atom has unlike bonds the one that breaks", "here": "1 S, bond to *O (a back bond)"}], "method": {"slab": "The slab was cut from the bulk crystal, with two sheets of tetrahedra. Its lowest layers are held at the bulk's places, and their cut bonds are capped with H. Its top was annealed with the learned potential PET-MAD-S 1.6, and r²SCAN+rVV10 then chose among several forms. For this record DFT relaxed all but the 40 held atoms of the slab's 111 (Si₃₂H₁₅SO₆₂F), in a periodic cell of 12.86 by 12.86 Å at 99° (1.63 nm²) that is 25 Å high.", "dft": "Plane-wave PAW DFT, with a cutoff of 570 eV (around which the plane waves fade out), the Γ point alone, Gaussian smearing of 0.01 eV and a dipole correction. Each gas is one molecule in a box, at the same cutoff. Structures were converged on r²SCAN+rVV10's own forces, to 0.03 eV/Å unless a doubt says otherwise, by our optimiser, in which a learned potential only chooses the next point. Each energy is then a single point with a search for lower electronic states, magnetic ones included. The values in HSE06-D3(BJ), rev-vdW-DF2, RPBE and ωB97M-V are such single points on r²SCAN+rVV10's structures, and not those methods' own minima or saddles. RPBE has no dispersion term, so can put a state that dispersion binds, as it does a large adsorbed molecule, far too high.", "search": "Paths were searched with the potential PET-MAD (PET-MAD-S 1.6, learned from r²SCAN without spin), with D3(BJ) added. From 2 choices of reacting atoms it relaxed 177 poses with the bonds half made, tried to climb from 28 of them to saddles, and drove the bonds from 16 other starts, and found 25 paths, repeats included. 5 of the lowest paths were then tried in DFT. The record gives one that runs downhill from the gas if there is one, and otherwise the lowest, preferring those without side reactions. Each saddle has a negative curvature in DFT, and was followed down on both sides. A lower path, or another reaction altogether, may exist. Any barrier between the gas and the path's start wasn't searched for in DFT. Beside those counts, a second search from 31 new starts, with another learned potential, offered DFT two further paths. The path that is given came from it. The lowest product was also sought by a second search, from new starts. Adsorbed forms were then sought again, by 234 relaxations on PET-MAD, this time also keeping those in which a proton passes to a base. DFT relaxed none of the new forms.", "clusters": "A value “on a cluster” is the slab's in ωB97M-V, plus the named method's less ωB97M-V's on H8F2O3SSi2, which is cut from each structure around the reacting atoms, with H on its 5 cut bonds. A gas is its own cluster. Those runs are the DFT code's, all-electron and scalar-relativistic, with the functionals in x2c-TZVPPall with added diffuse functions, and with no counterpoise correction. CCSD(T) is on restricted Hartree–Fock orbitals, with a frozen core and frozen natural orbitals, in x2c-TZVPPall, and MP2 adds the step to x2c-QZVPPall with diffuse functions, without extrapolating. Whatever the cluster leaves out, such as most of a molecule's binding by dispersion, stays the hybrid's. As a test of the cut, the change from r²SCAN+rVV10 to ωB97M-V in the barrier differs by 0.01 eV between cluster and slab, or 1% of that value. The lowest product has a cluster of its own, around its reacting atoms and any other changed bonds, which is cut from the surface before the step too. No test of that cut is given.", "zero_point_terms": "They are harmonic, from the vibrations of 11 atoms at and around the reacting bonds, with all the others held.", "warnings": "The optimiser's points go through the program's interface for dynamics, which can warn of a trajectory's energy whenever the search jumps to an unrelated structure. A real change of electronic state at a given structure shows against its single point, and is then listed as a doubt."}, "known_errors": ["Where 17 saddles from the same search were set against experiments, mostly for small molecules on silicon and metals, r²SCAN+rVV10's energy from the gas was off by 0.38 eV on average (70% of their mean size), and too low in 16. Against seven measured activation energies of eliminations from silanes, halodisilanes and germanes in the gas, r²SCAN+rVV10 with zero-point terms was off by 0.18 eV on average (8%), and missed our mark on the changes between like reactions (0.28 eV off, or about 100% of their mean size). On those molecules ωB97M-V (7%) and CCSD(T) (5%) met our marks. The highest step of one atom's removal didn't predict the measured activation energies of eight whole etches of Si and SiO₂, and missed our mark. Three of those, all by halogens or their atoms, had a stage for which no path to a stable product was found, and the other five were off by 0.8 eV on average (about 80%).", "In a random 44 steps with a whole barrier, a harder search from another seed moved that by a mean 0.04 eV (3%), and lowered no highest saddle by over 0.05 eV, but in two it found only a barrier 0.3 or 0.5 eV (5 or 48%) higher. Of eight with a partial or stray path, it lowered one by 1.05 eV (75% of those barriers' mean). Of 11 with no barrier, it gave a saddle in one. ", "Energies are electronic ones, extrapolated to no smearing, with no zero-point, thermal or entropy terms and no spin–orbit coupling. They hold for this slab and coverage, and the slab's size wasn't varied for this case.", "A lower adsorbed form may still lie nearby. "], "reacting_bonds": {"mechanism_searched": "The reacting Si atom gains F, and the O atom from which it parts gains H. The proton goes by way of H₂O, which takes it and gives up one of its own.", "site_and_mechanism": "by a relay", "bonds_to_form": ["Si81–F112", "O114–H113", "O78–H115"], "bonds_to_break": ["F112–H113", "O114–H115", "Si81–O78"]}, "outcome": "Two saddles were found on the path. The step's largest rise is from the path's start to the products apart.", "values": [{"quantity": "barrier", "definition": "The energy of saddle 1 less that of the path's start. It's the path's largest rise from a minimum to a later saddle.", "eV": {"r²SCAN+rVV10": 1.14, "CCSD(T) on a cluster": 1.28, "HSE06-D3(BJ)": 1.27, "rev-vdW-DF2": 1.2, "RPBE": 1.51, "ωB97M-V": 1.18}, "agreement": "The slab's 4 methods with dispersion span 0.13 eV, or 11% of r²SCAN+rVV10's value.", "zero_point_term_to_add_eV": {"r²SCAN+rVV10": 0.02}}, {"quantity": "saddle's energy from the gas", "definition": "The energy of saddle 1 less that of the reactants apart. It's negative where the saddle lies below the gas's level.", "eV": {"r²SCAN+rVV10": -0.17, "CCSD(T) on a cluster": 0.22, "HSE06-D3(BJ)": 0.08, "rev-vdW-DF2": 0.0, "RPBE": 0.91, "ωB97M-V": 0.05}, "agreement": "The slab's 4 methods with dispersion disagree on the sign, and span 0.25 eV, or 147% of r²SCAN+rVV10's value. RPBE, without dispersion, has the opposite sign to r²SCAN+rVV10. CCSD(T) on a cluster has the opposite sign to r²SCAN+rVV10.", "zero_point_term_to_add_eV": {"r²SCAN+rVV10": 0.2}}, {"quantity": "reverse barrier", "definition": "The energy of saddle 1 less that of the path's end. It's the largest such rise on the way back from the path's end.", "eV": {"r²SCAN+rVV10": 0.25, "CCSD(T) on a cluster": 0.42, "HSE06-D3(BJ)": 0.28, "rev-vdW-DF2": 0.22, "RPBE": 0.49, "ωB97M-V": 0.34}, "agreement": "The slab's 4 methods with dispersion span 0.12 eV, or 48% of r²SCAN+rVV10's value.", "zero_point_term_to_add_eV": {"r²SCAN+rVV10": 0.0}}, {"quantity": "largest rise", "definition": "Each method's own largest rise from one state to a later one, between the reactants and the products, among the states that it calculated. In r²SCAN+rVV10 it's from the path's start to the products apart. In r²SCAN+rVV10 its surface after the step lies 0.37 eV above the lowest product found, so a better way to the gas may need up to that much less.", "eV": {"r²SCAN+rVV10": 1.35, "CCSD(T) on a cluster": 1.28, "HSE06-D3(BJ)": 1.37, "rev-vdW-DF2": 1.34, "RPBE": 1.51, "ωB97M-V": 1.22}, "agreement": "The slab's 4 methods with dispersion span 0.15 eV, or 11% of r²SCAN+rVV10's value.", "zero_point_term_to_add_eV": {"r²SCAN+rVV10": -0.09}}, {"quantity": "adsorption energy", "definition": "The energy of the path's start less that of the reactants apart. It's negative where the gas binds, before it reacts. Only places near the reacting sites were searched.", "eV": {"r²SCAN+rVV10": -1.31, "CCSD(T) on a cluster": -1.07, "HSE06-D3(BJ)": -1.19, "rev-vdW-DF2": -1.19, "RPBE": -0.6, "ωB97M-V": -1.13}, "agreement": "The slab's 4 methods with dispersion agree on the sign, and span 0.18 eV, or 14% of r²SCAN+rVV10's value. RPBE, without dispersion, has the same sign as r²SCAN+rVV10.", "zero_point_term_to_add_eV": {"r²SCAN+rVV10": 0.18}}, {"quantity": "reaction energy", "definition": "The energy of the products apart less that of the reactants apart. It's negative where the step releases energy. The surface after was relaxed from this path's end, and may not be in its lowest form.", "eV": {"r²SCAN+rVV10": 0.03, "CCSD(T) on a cluster": 0.17, "HSE06-D3(BJ)": 0.18, "rev-vdW-DF2": 0.14, "RPBE": 0.4, "ωB97M-V": 0.1}, "agreement": "The slab's 4 methods with dispersion agree on the sign, and span 0.15 eV.", "zero_point_term_to_add_eV": {"r²SCAN+rVV10": 0.09}}, {"quantity": "reaction energy to the lowest product found", "definition": "The same equation's energy, to the lowest product of a separate search over sites and conformers, which a learned potential proposed and DFT relaxed. No path to that product was calculated. This case's series take this value. Its route or site: by a relay. In it O57 is bonded to H115 and Si53; Si81 is bonded to F112, O78, F111 and S85; F112 is bonded to Si81; H115 is bonded to O57.", "eV": {"r²SCAN+rVV10": -0.34, "CCSD(T) on a cluster": -0.23, "HSE06-D3(BJ)": -0.21, "rev-vdW-DF2": -0.26, "RPBE": -0.03, "ωB97M-V": -0.29}, "agreement": "The slab's 4 methods with dispersion agree on the sign, and span 0.13 eV, or 38% of r²SCAN+rVV10's value."}, {"quantity": "reaction energy before anything leaves", "definition": "The energy of the path's end less that of the reactants apart.", "eV": {"r²SCAN+rVV10": -0.42, "CCSD(T) on a cluster": -0.2, "HSE06-D3(BJ)": -0.19, "rev-vdW-DF2": -0.22, "RPBE": 0.43, "ωB97M-V": -0.29}, "agreement": "The slab's 4 methods with dispersion agree on the sign, and span 0.23 eV, or 55% of r²SCAN+rVV10's value. RPBE, without dispersion, has the opposite sign to r²SCAN+rVV10.", "zero_point_term_to_add_eV": {"r²SCAN+rVV10": 0.2}}, {"quantity": "desorption energy of what leaves", "definition": "The energy of the products apart less that of the path's end. It includes the surface's relaxation afterwards, and no barrier to it was searched for. In r²SCAN+rVV10 its surface after the step lies 0.37 eV above the lowest product found, so a better way to the gas may need up to that much less.", "eV": {"r²SCAN+rVV10": 0.45, "CCSD(T) on a cluster": 0.37, "HSE06-D3(BJ)": 0.37, "rev-vdW-DF2": 0.37, "RPBE": -0.03, "ωB97M-V": 0.39}, "agreement": "The slab's 4 methods with dispersion agree on the sign, and span 0.08 eV, or 18% of r²SCAN+rVV10's value.", "zero_point_term_to_add_eV": {"r²SCAN+rVV10": -0.11}}], "rate_constants": {"about": "log₁₀ of rates in s⁻¹ over one saddle at one site, by harmonic transition-state theory. Each takes its method's energies, and r²SCAN+rVV10's quantum vibrations of the atoms that the zero-point terms cover, with those under 50 cm⁻¹ raised to that. The spread is that of the methods with dispersion. It isn't the whole error, since tunnelling, other paths, anharmonic motion and the other atoms' entropy are left out. None is given where a barrier is too low for the theory, or from a molecule that the method binds by under 3kT. They haven't been checked against measurements, and aren't rates of growth or etching.", "tables": [{"of": "From the path's start over saddle 1. The molecule can desorb instead, so this doesn't rank gases by how readily they react. The products lie above this saddle, so the whole step can be far slower.", "rates": [{"celsius": 25, "log10_per_second": {"r²SCAN+rVV10": -7.9, "CCSD(T) on a cluster": -10.2, "HSE06-D3(BJ)": -10.1, "rev-vdW-DF2": -8.7, "RPBE": -14.0, "ωB97M-V": -8.4}, "spread_in_decades": 2.3}, {"celsius": 250, "log10_per_second": {"r²SCAN+rVV10": 0.4, "CCSD(T) on a cluster": -0.9, "HSE06-D3(BJ)": -0.8, "rev-vdW-DF2": -0.1, "RPBE": -3.1, "ωB97M-V": 0.1}, "spread_in_decades": 1.3}, {"celsius": 600, "log10_per_second": {"r²SCAN+rVV10": 4.8, "CCSD(T) on a cluster": 4.0, "HSE06-D3(BJ)": 4.0, "rev-vdW-DF2": 4.5, "RPBE": 2.7, "ωB97M-V": 4.6}, "spread_in_decades": 0.8}]}, {"of": "Backwards from the path's end over saddle 1. The molecule can desorb instead, so this doesn't rank gases by how readily they react.", "rates": [{"celsius": 25, "log10_per_second": {"r²SCAN+rVV10": 7.6, "CCSD(T) on a cluster": 4.7, "HSE06-D3(BJ)": 7.1, "rev-vdW-DF2": 8.0, "RPBE": null, "ωB97M-V": 5.9}, "spread_in_decades": 3.3}, {"celsius": 250, "log10_per_second": {"r²SCAN+rVV10": 9.2, "CCSD(T) on a cluster": 7.5, "HSE06-D3(BJ)": 8.9, "rev-vdW-DF2": 9.4, "RPBE": null, "ωB97M-V": 8.2}, "spread_in_decades": 1.9}, {"celsius": 600, "log10_per_second": {"r²SCAN+rVV10": 9.9, "CCSD(T) on a cluster": 8.9, "HSE06-D3(BJ)": 9.7, "rev-vdW-DF2": 10.1, "RPBE": null, "ωB97M-V": 9.3}, "spread_in_decades": 1.2}]}]}, "notes": ["Where two minima follow each other on the path, the saddle between them wasn't located. They can differ in conformation or in bonding."], "states": {"about": "All of these are r²SCAN+rVV10's, unless a key names another method. An atom's number is its place in the cell, and a bonded neighbour is any atom within about 1.3 times the sum of the covalent radii, which at a saddle can be a mere contact. Energies count from the surface before the step, with any arriving gas far away. An imaginary wavenumber is from DFT's curvature along a direction that the optimiser's model gave, so its size is a lower limit. Stiff vibrations are the harmonic ones above 1300 cm⁻¹, of the atoms around the reacting bonds alone. A slab's gap and edges are those of the whole thin slab at its k-points, surface states and underside included, so they aren't the material's own. Where a molecule has no bound empty level, its LUMO is a state of its box. The dipole is the whole cell's, and is positive where its positive end is on top.", "in_order": [{"state": "the surface before the step", "is": "a minimum", "lengths_Å": {"Si81–O78": 1.61}, "bonded_neighbours_Å": {"O78": "Si81 1.61, Si54 1.62", "Si81": "F111 1.59, O78 1.61, O57 1.61, S85 2.09"}, "bader_charges_e": {"O78": -1.69, "Si81": 3.25}, "gap_eV": {"r²SCAN+rVV10": 5.66, "HSE06-D3(BJ)": 6.43}, "band_edges_from_the_vacuum_eV": {"r²SCAN+rVV10": {"highest_filled": -7.24, "lowest_empty": -1.57}, "HSE06-D3(BJ)": {"highest_filled": -7.82, "lowest_empty": -1.4}}, "dipole_e_Å": -0.12, "angles_deg": {"Si81–O78–Si54": 138}}, {"state": "the first arriving gas", "is": "a molecule of HF", "lengths_Å": {"F112–H113": 0.92}, "stiff_vibrations_per_cm": [4095], "bonded_neighbours_Å": {"F112": "H113 0.92", "H113": "F112 0.92"}, "bader_charges_e": {"F112": -0.72, "H113": 0.72}, "homo_lumo_gap_eV": {"r²SCAN+rVV10": 9.73, "HSE06-D3(BJ)": 10.74}}, {"state": "the second arriving gas", "is": "a molecule of H₂O", "lengths_Å": {"O114–H115": 0.96}, "stiff_vibrations_per_cm": [1643, 3811, 3912], "bonded_neighbours_Å": {"O114": "H115 0.96, H116 0.96", "H115": "O114 0.96"}, "bader_charges_e": {"O114": -1.14, "H115": 0.57}, "homo_lumo_gap_eV": {"r²SCAN+rVV10": 7.22, "HSE06-D3(BJ)": 7.97}}, {"state": "the path's start", "is": "a minimum", "energy_eV": -1.31, "lengths_Å": {"Si81–F112": 3.56, "O114–H113": 1.41, "O78–H115": 3.08, "F112–H113": 1.01, "O114–H115": 0.97, "Si81–O78": 1.61}, "stiff_vibrations_per_cm": [1310, 1652, 2435, 3610, 3663], "bonded_neighbours_Å": {"O78": "Si81 1.61, Si54 1.63", "Si81": "F111 1.59, O57 1.60, O78 1.61, S85 2.10", "F112": "H113 1.01", "H113": "F112 1.01", "O114": "H116 0.97, H115 0.97", "H115": "O114 0.97"}, "bader_charges_e": {"O78": -1.68, "Si81": 3.25, "F112": -0.78, "H113": 0.72, "O114": -1.19, "H115": 0.6, "sum over the atoms from the gas": -0.02}, "gap_eV": {"r²SCAN+rVV10": 6.01, "HSE06-D3(BJ)": 6.84}, "dipole_e_Å": -0.38}, {"state": "saddle 1", "is": "a saddle", "energy_eV": -0.17, "lengths_Å": {"Si81–F112": 1.71, "O114–H113": 0.98, "O78–H115": 1.68, "F112–H113": 1.88, "O114–H115": 1.02, "Si81–O78": 1.77}, "angles_deg": {"H113–F112–Si81": 106, "O78–Si81–F112": 84, "F112–H113–O114": 127, "H115–O114–H113": 100, "O114–H115–O78": 154, "Si81–O78–H115": 97}, "imaginary_wavenumber_per_cm": 174, "stiff_vibrations_per_cm": [1310, 1731, 1764, 2477, 2825, 3595], "bonded_neighbours_Å": {"O78": "Si54 1.62, Si81 1.77", "Si81": "O57 1.65, O78 1.77, F111 1.68, F112 1.71, S85 2.16", "F112": "Si81 1.71", "H113": "O114 0.98", "O114": "H113 0.98, H115 1.02, H116 1.04", "H115": "O114 1.02"}, "bader_charges_e": {"O78": -1.64, "Si81": 3.27, "F112": -0.87, "H113": 0.66, "O114": -1.2, "H115": 0.67}, "gap_eV": {"r²SCAN+rVV10": 5.13, "HSE06-D3(BJ)": 5.81}, "dipole_e_Å": 0.24}, {"state": "intermediate 1", "is": "a minimum", "energy_eV": -0.43, "lengths_Å": {"Si81–F112": 1.62, "O114–H113": 0.96, "O78–H115": 1.01, "F112–H113": 3.07, "O114–H115": 1.6, "Si81–O78": 2.02}}, {"state": "saddle 2", "is": "a saddle", "energy_eV": -0.41, "lengths_Å": {"Si81–F112": 1.6, "O114–H113": 0.96, "O78–H115": 0.99, "F112–H113": 2.94, "O114–H115": 1.7, "Si81–O78": 2.35}, "angles_deg": {"H113–F112–Si81": 91, "O78–Si81–F112": 74, "F112–H113–O114": 87, "H115–O114–H113": 117, "O114–H115–O78": 170, "Si81–O78–H115": 95}, "imaginary_wavenumber_per_cm": 56, "stiff_vibrations_per_cm": [1613, 3169, 3684, 3870], "bonded_neighbours_Å": {"O78": "H115 0.99, Si54 1.64", "Si81": "F112 1.60, F111 1.62, O57 1.61, S85 2.11", "F112": "Si81 1.60", "H113": "O114 0.96", "O114": "H113 0.96, H116 0.97", "H115": "O78 0.99"}, "bader_charges_e": {"O78": -1.5, "Si81": 3.24, "F112": -0.88, "H113": 0.59, "O114": -1.19, "H115": 0.66}, "gap_eV": {"r²SCAN+rVV10": 5.53, "HSE06-D3(BJ)": 6.23}, "dipole_e_Å": 0.18}, {"state": "intermediate 2", "is": "a minimum", "energy_eV": -0.45, "lengths_Å": {"Si81–F112": 1.59, "O114–H113": 0.96, "O78–H115": 0.99, "F112–H113": 2.64, "O114–H115": 1.75, "Si81–O78": 2.74}}, {"state": "the path's end", "is": "a minimum", "energy_eV": -0.42, "lengths_Å": {"Si81–F112": 1.6, "O114–H113": 0.96, "O78–H115": 0.99, "F112–H113": 2.83, "O114–H115": 1.74, "Si81–O78": 2.6}, "stiff_vibrations_per_cm": [1626, 3273, 3673, 3870], "bonded_neighbours_Å": {"O78": "H115 0.99, Si54 1.62", "Si81": "F112 1.60, F111 1.61, O57 1.61, S85 2.09", "F112": "Si81 1.60", "H113": "O114 0.96", "O114": "H113 0.96, H116 0.97", "H115": "O78 0.99"}, "bader_charges_e": {"O78": -1.5, "Si81": 3.24, "F112": -0.88, "H113": 0.58, "O114": -1.18, "H115": 0.66}, "gap_eV": {"r²SCAN+rVV10": 5.63, "HSE06-D3(BJ)": 6.33}, "dipole_e_Å": 0.19}, {"state": "the surface after the step", "is": "a minimum", "lengths_Å": {"Si81–F112": 1.59, "O78–H115": 0.96, "Si81–O78": 2.53}, "stiff_vibrations_per_cm": [3767], "bonded_neighbours_Å": {"O78": "H115 0.96, Si54 1.63", "Si81": "F112 1.59, F111 1.61, O57 1.61, S85 2.11", "F112": "Si81 1.59", "H115": "O78 0.96"}, "bader_charges_e": {"O78": -1.46, "Si81": 3.25, "F112": -0.87, "H115": 0.63}, "gap_eV": {"r²SCAN+rVV10": 5.79, "HSE06-D3(BJ)": 6.55}, "band_edges_from_the_vacuum_eV": {"r²SCAN+rVV10": {"highest_filled": -7.42, "lowest_empty": -1.63}, "HSE06-D3(BJ)": {"highest_filled": -8.02, "lowest_empty": -1.47}}, "dipole_e_Å": -0.14}, {"state": "the leaving gas", "is": "a molecule of H₂O", "lengths_Å": {"O114–H113": 0.96}, "stiff_vibrations_per_cm": [1642, 3811, 3913], "bonded_neighbours_Å": {"H113": "O114 0.96", "O114": "H116 0.96, H113 0.96"}, "bader_charges_e": {"H113": 0.57, "O114": -1.14}, "homo_lumo_gap_eV": {"r²SCAN+rVV10": 7.22, "HSE06-D3(BJ)": 7.97}}]}, "structures": {"about": "Positions in Å of the reacting groups and the atoms that hold them, with the vacuum along +z. The minima and saddles are r²SCAN+rVV10's. The slab is periodic in its plane, so two bonded atoms may be printed a cell apart.", "the path's start": "Si54 4.58 0.39 11.29; O57 7.34 -1.57 11.58; O78 5.78 0.39 12.39; Si81 7.01 -0.56 12.79; S85 8.62 0.57 13.51; F111 6.56 -1.46 14.03; F112 4.68 0.51 15.26; H113 5.39 1.23 15.19; O114 6.26 2.33 15.02; H115 7.10 2.06 14.62; H116 5.86 2.94 14.37", "saddle 1": "Si54 4.80 0.36 11.33; O57 7.28 -1.57 11.68; O78 6.02 0.44 12.39; Si81 7.08 -0.78 13.11; S85 8.67 0.60 13.59; F111 7.70 -2.08 13.99; F112 5.95 -0.75 14.39; H113 6.02 0.98 15.11; O114 5.86 1.82 14.63; H115 6.04 1.52 13.67; H116 4.83 1.97 14.64", "saddle 2": "Si54 4.79 0.47 11.34; O57 7.40 -1.65 11.84; O78 6.12 0.70 12.27; Si81 7.39 -0.97 13.31; S85 8.75 0.60 13.64; F111 7.99 -2.12 14.28; F112 5.98 -0.95 14.08; H113 6.63 1.65 15.28; O114 6.08 2.05 14.59; H115 6.07 1.29 13.07; H116 5.18 2.12 14.94", "the path's end": "Si54 4.76 0.51 11.34; O57 7.46 -1.66 11.90; O78 6.07 0.82 12.24; Si81 7.50 -1.03 13.37; S85 8.75 0.63 13.66; F111 8.09 -2.15 14.36; F112 6.07 -0.94 14.07; H113 6.49 1.54 15.37; O114 6.03 2.02 14.69; H115 6.02 1.31 13.10; H116 5.10 2.09 14.96"}, "run_times": ["relaxations with the learned potential PET-MAD and D3(BJ) (111 atoms): 95 s on 8 vCPUs (AMD EPYC).", "r²SCAN+rVV10 relaxation, with the learned potential PET-MAD choosing the steps, 14 runs (111 to 116 atoms): 36 to 98 s each on 16 vCPUs (AMD EPYC, Intel Xeon).", "r²SCAN+rVV10 single point, with a search for lower electronic states, 20 runs (111 to 116 atoms): 47 to 165 s each on 16 vCPUs (AMD EPYC, Intel Xeon).", "search for the lowest product with the learned potential PET-MAD and D3(BJ), 2 runs (113 to 116 atoms): 416 to 475 s each on 16 vCPUs (AMD EPYC, Intel Xeon).", "search for the step's paths with the learned potential PET-MAD and D3(BJ) (116 atoms): 4,470 s on 16 vCPUs (AMD EPYC).", "starts for a second search with the learned potential PET-MAD and D3(BJ) (116 atoms): 254 s on 8 vCPUs (Intel Xeon).", "searches for saddles and their ends with a learned potential, and not DFT (116 atoms): 223 s on one shared H100.", "single points on a second search's paths with the learned potential PET-MAD and D3(BJ) (116 atoms): 144 s on 4 vCPUs (Intel Xeon).", "r²SCAN+rVV10 relaxation of a molecule in the DFT code, with the learned potential PET-MAD choosing the steps, 3 runs (2 to 3 atoms): 11 to 13 s each on 8 vCPUs (AMD EPYC).", "r²SCAN+rVV10 single point of a molecule in the DFT code, with a search for lower electronic states, 3 runs (2 to 3 atoms): 12 to 17 s each on 8 vCPUs (AMD EPYC).", "r²SCAN+rVV10 search for saddles and their ends in the DFT code, with the learned potential PET-MAD choosing the steps (116 atoms): 1,311 s on 16 vCPUs (AMD EPYC).", "first guesses at the step's saddles with the learned potential PET-MAD and D3(BJ) (113 atoms): 261 s on 16 vCPUs (Intel Xeon).", "relaxations with a learned potential, and not DFT (113 atoms): 95 s on one shared H100.", "checks of the proposed structures with the learned potential PET-MAD and D3(BJ) (113 atoms): 23 s on 8 vCPUs (AMD EPYC).", "rev-vdW-DF2 single point, with a search for lower electronic states, 2 runs (111 to 113 atoms): 35 to 77 s each on 16 vCPUs (AMD EPYC, Intel Xeon).", "RPBE single point, with a search for lower electronic states, 2 runs (111 to 113 atoms): 24 to 27 s each on 16 vCPUs (AMD EPYC).", "HSE06-D3(BJ) single point, with a search for lower electronic states (113 atoms): 190 s on 16 vCPUs (AMD EPYC).", "ωB97M-V single point, with a search for lower electronic states (113 atoms): 549 s on 16 vCPUs (AMD EPYC).", "rev-vdW-DF2 single point of a molecule in the DFT code, with a search for lower electronic states, 3 runs (2 to 3 atoms): 9 to 34 s each on 8 vCPUs (AMD EPYC, Intel Xeon).", "RPBE single point of a molecule in the DFT code, with a search for lower electronic states, 3 runs (2 to 3 atoms): 6 to 11 s each on 8 vCPUs (AMD EPYC).", "HSE06-D3(BJ) single point of a molecule in the DFT code, with a search for lower electronic states, 3 runs (2 to 3 atoms): 12 to 31 s each on 8 vCPUs (AMD EPYC, Intel Xeon).", "ωB97M-V single point of a molecule in the DFT code, with a search for lower electronic states, 3 runs (2 to 3 atoms): 30 to 95 s each on 8 vCPUs (AMD EPYC, Intel Xeon).", "HSE06-D3(BJ) single point, with a search for lower electronic states (111 atoms): 13 s on one H200.", "ωB97M-V single point, with a search for lower electronic states (111 atoms): 25 s on one H200.", "rev-vdW-DF2 single points on 5 structures in the DFT code, with a search for lower electronic states (116 atoms): 204 s on 16 vCPUs (AMD EPYC).", "RPBE single points on 5 structures in the DFT code, with a search for lower electronic states (116 atoms): 452 s on 16 vCPUs (Intel Xeon).", "HSE06-D3(BJ) single points on 5 structures in the DFT code, with a search for lower electronic states (116 atoms): 816 s on 16 vCPUs (AMD EPYC).", "ωB97M-V single points on 5 structures in the DFT code, with a search for lower electronic states (116 atoms): 5,027 s on 16 vCPUs (Intel Xeon).", "r²SCAN+rVV10 force constants by finite differences in the DFT code, 6 runs (111 to 116 atoms): 238 to 1,002 s each on 16 vCPUs (AMD EPYC, Intel Xeon).", "r²SCAN+rVV10 force constants by finite differences in the DFT code, 3 runs (2 to 3 atoms): 25 to 69 s each on 8 vCPUs (AMD EPYC).", "search for adsorbed complexes with the learned potential PET-MAD and D3(BJ), 2 runs (116 atoms): 897 to 1,140 s each on 16 vCPUs (AMD EPYC).", "single points of a molecule or a capped cluster in HSE06-D3(BJ), ωB97M-V, r²SCAN+rVV10, in a triple-zeta basis, in the DFT code, 11 runs (2 to 16 atoms): 3 to 26 s each on 8 vCPUs (AMD EPYC, AMD EPYC 9755, Intel Xeon).", "CCSD(T) of a molecule or a capped cluster in a triple-zeta basis, with MP2 in a quadruple-zeta one, in the DFT code, 8 runs (11 to 16 atoms): 34 to 151 s each on 16 vCPUs (AMD EPYC, AMD EPYC 9755, Intel Xeon).", "CCSD(T) of a molecule or a capped cluster in a triple-zeta basis, with MP2 in a quadruple-zeta one, in the DFT code, 3 runs (2 to 3 atoms): 4 to 5 s each on 8 vCPUs (AMD EPYC, AMD EPYC 9755)."]}